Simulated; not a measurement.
{"subject": "Zn₂SnO₄ with Cl on 1.56% of the O sites (7.7×10²⁰ cm⁻³)", "series": ["Dopants on 1.56% of the O sites of Zn₂SnO₄ (7.7×10²⁰ cm⁻³)", "Cl on O in Zn₂SnO₄"], "host": {"name": "Zn₂SnO₄", "space_group": "P4_122", "conventional_vectors_ang": {"a": [6.133, 0.0, 0.0], "b": [0.0, 6.133, 0.0], "c": [0.0, 0.0, 8.615]}, "about": "Its lattice was relaxed beforehand in our DFT code, with r²SCAN. It's an inverse spinel with its octahedral Zn and Sn ordered.", "conduction_edge_at": "Γ", "valence_edge_at": "0.56 of the way from Γ to Z"}, "cell": {"about": "One neutral dopant in a periodic cell with the undoped lattice, so the dopants form an ordered array, all of them substitutional, with no pairs, clusters or compensating defects. It doesn't show whether so much can be dissolved, or how much of it would be active in a real sample. In particular, one neutral dopant can't form a negative DX centre by taking another's electron.", "formula": "Zn32Sn16O63Cl", "nearest_dopants_apart_ang": 12.2, "vectors_ang": [[6.133, 6.133, 8.615], [6.133, -6.133, -8.615], [-6.133, 6.133, -8.615]]}, "structure": {"method": "r²SCAN in VASP 6.6.1 (our patched build), on a k-mesh of 3×3×3, through Γ, with our own optimiser. PBEsol first relaxed 12 starts with no symmetry in a cell of 56 atoms: the dopant on each of the 2 distinct sites, and on the best one or two, with its neighbours moved out or in, with a bond broken in either of two ways, and shaken. r²SCAN then relaxed the lowest few there, each with the symmetry that it nearly had, and the best once more with no symmetry and a bond stretched. The lowest, and up to three others that might be lower at this concentration, were then relaxed in this cell. A form with less symmetry is taken only if it's lower by about 0.03 eV. In r²SCAN, a dopant whose valence differs from the replaced atom's began with a moment, and unless one is given lost it, or was lower without it. A hybrid's own relaxation, which wasn't run, might trap a carrier that this leaves free.", "site": "O 8d, beside 3 Zn and 1 Sn", "point_group": "1", "keeps_the_site's_symmetry": true, "dopant's_move_ang": 0.34, "bonds_ang": ["Zn 2.367", "Zn 2.408", "Zn 2.473", "Sn 2.480"], "the_replaced_atom's_bonds_ang": ["Zn 1.973", "Sn 2.035", "Zn 2.049", "Zn 2.109"], "atoms_near_the_dopant_ang": ["Cl 0.000 0.000 0.000", "Zn -1.925 0.074 -1.376", "Zn 1.804 -1.587 0.151", "Zn 0.276 -0.135 2.454", "Sn 1.793 1.707 0.144", "O -1.396 -1.572 -2.184", "O -1.330 -1.416 2.332", "O 0.311 -3.033 0.055", "O -1.335 1.439 2.347", "O 1.803 -1.532 -1.970", "O -3.082 0.089 0.175", "O 0.314 3.091 0.065", "O -1.398 1.753 -2.178", "O 3.134 0.104 0.201", "O 1.779 1.426 2.183", "O 1.828 1.746 -1.929", "O 1.804 -1.416 2.206", "Zn 0.219 -2.832 -2.030", "Zn -1.328 -3.029 1.173", "Zn -1.336 3.093 1.177", "Zn 1.776 0.088 -3.114", "Sn -2.836 -0.042 2.254", "Zn 0.228 3.267 -2.038", "Sn 3.319 -0.044 2.286"]}, "lattice_strain": {"method": "r²SCAN in VASP 6.6.1 (our patched build): the doped cell's stress, less the undoped cell's and corrected for the plane waves' cutoff and the forces left on its atoms, over the host's stiffness. This is the strain that would free the cell, to first order, averaged over the dopant's orientations. It includes the free carriers' own effect. The bands below are at the undoped lattice, and the gap's further change is the undoped host's under this strain, in r²SCAN.", "known_error": "Against measured lattices, for 17 dopants in Si, Ge, diamond, GaAs, GaSb and two oxides, the median error in the strain over the dopants' density was 0.25 Å³, or 9%, with every sign right, which passed our check. In those oxides, Nb's in SrTiO₃ was 1% too large, and Sn's in In₂O₃ 37% too small. It has no layered host.", "mean_linear_strain_percent": 0.415, "by_axis_percent": {"across c": 0.439, "along c": 0.368}, "linear_strain_over_the_dopants'_density_ang3": 5.38, "gap's_further_change_eV": -0.05}, "bands": {"method": "Each method is a self-consistent run in VASP 6.6.1 (our patched build) on the structure above, with a Gaussian smearing of 0.08 eV and no spin–orbit coupling. Our own script unfolds its orbitals by projecting them on the host's Bloch states. A doped cell's band edge is where most of the weight of the host's edge state has gone, so the dopant's own states may lie in the gap beyond it. Where the dopant splits degenerate states, an edge or valley is the mean of those that fold onto one k-point of the cell. Changes are from the same cell with no dopant, and an edge's own shift is against the mean potential at the cores of the host's atoms beyond the dopant's neighbours. A share on an atom is that of the weight within all the atoms' spheres. Carriers count as free where over half of their orbital (or 35%, if that gives a whole number of them) lies on the host's few states nearest the edge, or nearly all on its nearest dozen, and the edge itself holds some. Two filled orbitals that share one such state evenly count as one. The plane waves reach 430 eV, with the PAW files Cl_GW, O_GW, Sn_d and Zn_GW. The undoped host's Fermi surface for that many carriers comes from fine k-meshes of its primitive cell, in the same method, at 0 K, and gives the rigid bands' values. The unfolded band's shift and slope at one pair of k-points then give the values with the dopant, and those with the same carriers in a uniform background in its place. Those points lie away from the array's Bragg planes, on HSE06's surface for the nearest of 0.5, 1, 2 or 3 carriers in the cell. An ordered array also slows an orbital just by mixing in the host's states that it folds nearby, as a random alloy wouldn't. So the slope is divided by that which the same mixture of up to 14 of the nearest would have in the rigid bands. The Fermi level and the edges keep the array's repulsion between those states, except among nearly level ones, whose mean is taken. The optical mass is ne²/ε₀ωp², with ωp unscreened, so a measured plasma edge lies lower by about √ε∞. It has no enhancement by phonons. None of these functionals has the carriers' dynamical screening, which narrows a real doped crystal's gap, and only the hybrid has part of their exchange. The absorption edge is the lowest vertical transition that the carriers don't block, whether or not it's allowed, with no excitons or band tails. The band that holds no carriers is taken to shift as its edge does. The array folds host states near the conduction edge onto each other, and the dopant's self-consistent potential mixes them. The scattering potential is the root-mean-square matrix element between those that first become nearly level, about 1.11 eV from the edge and 0.63 Å⁻¹ apart, times the cell's volume. Where a second band is nearly level at the same wavevector, the mean includes the element with it too, which may be zero by symmetry. In the Born approximation the rate of scattering between them goes as its square. It isn't a mobility, and says nothing of scattering between other states. It's left out where the dopant mixes them strongly with further levels.", "known_error": "The masses missed our check against measured plasma energies: for 10 pairs of host and dopant, HSE06's median error was 32%, and the meta-GGAs' 19 to 34%. In HSE06, Mo in In₂O₃ got no mass, and counts as a miss. P in Ge was within 1%, Sn in In₂O₃ about 10% too light, C in GaAs 45% too heavy, and Nb in SrTiO₃ 65% too light. Two labs' masses for Al in ZnO themselves differ by a factor of 1.8. The rise of the absorption edge, or of the Fermi level over the valence edge, missed our check: for 10 donors in oxides and GaN, HSE06's was always above the measured one, by a median of 0.24 eV, or 82%, and the meta-GGAs' by 0.23 to 0.29 eV. It had the right order in 39 of the 41 pairs of one lab's samples that differ by over 0.05 eV. The gap's narrowing by carriers missed our check: for Si in β-Ga₂O₃ and Zn in GaAs, HSE06 gave only about 12% of that inferred from measurements, and the meta-GGAs about 5%. In our tests on F in ZnO and Al in Si, a cutoff of 620 eV with finer grids moved the meta-GGAs' change of gap, Fermi level and mass by at most 1%. For Al in 54 atoms of Si, a finer k-mesh moved HSE06's by 3%, 1% and under 1%. The array's shape matters. For 147 dopants in two shapes of cell, scaled to one concentration, r²SCAN's change of gap differed by a median of 0.012 eV (28% of it), and for one in ten by over 0.04 eV, or more than its own size. Between two shapes of cell, for 120 donors and acceptors in r²SCAN, the dopant's effect on the Fermi level differed by a median of 0.006 eV (2% of its depth), and for one in ten by over 0.04 eV (9%). Its effect on the mass differed by under 4% of the mass for nine in ten. ", "r²SCAN, a meta-GGA": {"k_mesh": "3×3×3, through Γ", "spin": "It was run without spin.", "outcome": "Each dopant gives 1 free electron to the host's conduction band, or 7.7×10²⁰ cm⁻³.", "undoped_gap_eV": 2.006, "gap_change_eV": 0.017, "conduction_edge": {"shift_eV": -0.008, "weight_kept_percent": 99, "on_the_dopant_percent": 0.8}, "valence_edge": {"shift_eV": -0.025, "weight_kept_percent": 96, "on_the_dopant_percent": 0.2}, "free_electrons": {"with_the_dopant": {"fermi_level_above_the_conduction_edge_eV": 0.961, "fermi_level_above_the_valence_edge_eV": 2.984, "absorption_edge's_rise_eV": 0.971, "optical_mass_in_electron_masses": 0.401, "unscreened_plasma_energy_eV": 1.63}, "undoped_in_a_uniform_background": {"gap_change_eV": -0.01, "fermi_level_above_the_conduction_edge_eV": 0.969, "absorption_edge's_rise_eV": 0.952, "optical_mass_in_electron_masses": 0.398, "unscreened_plasma_energy_eV": 1.64}, "undoped_with_rigid_bands": {"fermi_level_above_the_conduction_edge_eV": 0.966, "absorption_edge's_rise_eV": 0.959, "optical_mass_in_electron_masses": 0.399, "optical_mass_by_axis": {"across c": 0.396, "along c": 0.403}, "unscreened_plasma_energy_eV": 1.63, "states_at_the_fermi_level_per_eV_cm3": 1.5e+21}, "rigid_bands'_change_with_spin_orbit_coupling": {"fermi_level's_depth_eV": 0.0, "optical_mass_percent": 0}}, "band_at_the_fermi_surface": {"slope_over_the_undoped_band's": 0.99, "with_only_the_seven_nearest_put_down_to_the_array": 0.99, "with_the_array's_own_slowing": 0.99, "weight_kept_percent": 98, "on_the_dopant_percent": 1.0, "mostly_in_its_shell": "p", "on_the_replaced_atom_when_undoped_percent": 0.8}, "scattering_potential_for_electrons_eV_ang3": 23.0}, "TASK, a meta-GGA made for band gaps": {"k_mesh": "3×3×3, through Γ", "spin": "It was run without spin.", "outcome": "Each dopant gives 1 free electron to the host's conduction band, or 7.7×10²⁰ cm⁻³.", "undoped_gap_eV": 2.894, "gap_change_eV": -0.01, "conduction_edge": {"shift_eV": -0.038, "weight_kept_percent": 99, "on_the_dopant_percent": 0.8}, "valence_edge": {"shift_eV": -0.028, "weight_kept_percent": 96, "on_the_dopant_percent": 0.2}, "free_electrons": {"with_the_dopant": {"fermi_level_above_the_conduction_edge_eV": 0.882, "fermi_level_above_the_valence_edge_eV": 3.766, "absorption_edge's_rise_eV": 0.862, "optical_mass_in_electron_masses": 0.42, "unscreened_plasma_energy_eV": 1.59}, "undoped_in_a_uniform_background": {"gap_change_eV": -0.028, "fermi_level_above_the_conduction_edge_eV": 0.893, "absorption_edge's_rise_eV": 0.855, "optical_mass_in_electron_masses": 0.414, "unscreened_plasma_energy_eV": 1.6}, "undoped_with_rigid_bands": {"fermi_level_above_the_conduction_edge_eV": 0.888, "absorption_edge's_rise_eV": 0.878, "optical_mass_in_electron_masses": 0.416, "optical_mass_by_axis": {"across c": 0.414, "along c": 0.421}, "unscreened_plasma_energy_eV": 1.6, "states_at_the_fermi_level_per_eV_cm3": 1.6e+21}}, "band_at_the_fermi_surface": {"slope_over_the_undoped_band's": 0.99, "with_only_the_seven_nearest_put_down_to_the_array": 0.99, "with_the_array's_own_slowing": 0.99, "weight_kept_percent": 98, "on_the_dopant_percent": 1.1, "mostly_in_its_shell": "p", "on_the_replaced_atom_when_undoped_percent": 0.8}, "scattering_potential_for_electrons_eV_ang3": 36.0}, "LAK, a meta-GGA made for gaps and bonding": {"k_mesh": "3×3×3, through Γ", "spin": "It was run without spin.", "outcome": "Each dopant gives 1 free electron to the host's conduction band, or 7.7×10²⁰ cm⁻³.", "undoped_gap_eV": 2.267, "gap_change_eV": 0.025, "conduction_edge": {"shift_eV": -0.001, "weight_kept_percent": 99, "on_the_dopant_percent": 0.8}, "valence_edge": {"shift_eV": -0.026, "weight_kept_percent": 96, "on_the_dopant_percent": 0.2}, "free_electrons": {"with_the_dopant": {"fermi_level_above_the_conduction_edge_eV": 0.938, "fermi_level_above_the_valence_edge_eV": 3.231, "absorption_edge's_rise_eV": 0.957, "optical_mass_in_electron_masses": 0.403, "unscreened_plasma_energy_eV": 1.63}, "undoped_in_a_uniform_background": {"gap_change_eV": -0.004, "fermi_level_above_the_conduction_edge_eV": 0.947, "absorption_edge's_rise_eV": 0.937, "optical_mass_in_electron_masses": 0.399, "unscreened_plasma_energy_eV": 1.63}, "undoped_with_rigid_bands": {"fermi_level_above_the_conduction_edge_eV": 0.945, "absorption_edge's_rise_eV": 0.939, "optical_mass_in_electron_masses": 0.399, "optical_mass_by_axis": {"across c": 0.398, "along c": 0.403}, "unscreened_plasma_energy_eV": 1.63, "states_at_the_fermi_level_per_eV_cm3": 1.5e+21}}, "band_at_the_fermi_surface": {"slope_over_the_undoped_band's": 0.99, "with_only_the_seven_nearest_put_down_to_the_array": 0.99, "with_the_array's_own_slowing": 0.99, "weight_kept_percent": 98, "on_the_dopant_percent": 0.9, "mostly_in_its_shell": "p", "on_the_replaced_atom_when_undoped_percent": 0.8}, "scattering_potential_for_electrons_eV_ang3": 23.0}, "no_result": {"HSE06": "It wasn't run in this cell."}, "agreement": "The methods agree on the number of free carriers. At the undoped lattice the gap widens in r²SCAN and LAK, and changes by no more than 0.01 eV in TASK. Against the rigid bands', the optical mass changes by no more than 8% in r²SCAN, TASK and LAK."}, "run_times": ["PBEsol relaxation of a doped cell in VASP, 12 runs (56 atoms): 266 to 579 s each on 8 vCPUs (AMD EPYC, Intel Xeon).", "r²SCAN relaxation of a doped cell in VASP, 4 runs (56 to 112 atoms): 1,098 to 4,055 s each on 32 vCPUs (AMD EPYC, Intel Xeon).", "r²SCAN bands of the doped cell in VASP (112 atoms): 2,298 s on 32 vCPUs (Intel Xeon).", "r²SCAN bands of the undoped cell in VASP (112 atoms): 1,622 s on 32 vCPUs (AMD EPYC).", "r²SCAN bands of the undoped cell with carriers in a uniform background in VASP (112 atoms): 1,968 s on 32 vCPUs (AMD EPYC).", "TASK bands of the doped cell in VASP (112 atoms): 4,083 s on 32 vCPUs (Intel Xeon).", "TASK bands of the undoped cell in VASP (112 atoms): 1,733 s on 32 vCPUs (Intel Xeon).", "TASK bands of the undoped cell with carriers in a uniform background in VASP (112 atoms): 1,496 s on 32 vCPUs (Intel Xeon).", "LAK bands of the doped cell in VASP (112 atoms): 3,554 s on 32 vCPUs (AMD EPYC).", "LAK bands of the undoped cell in VASP (112 atoms): 1,839 s on 32 vCPUs (AMD EPYC).", "LAK bands of the undoped cell with carriers in a uniform background in VASP (112 atoms): 2,019 s on 32 vCPUs (AMD EPYC).", "r²SCAN stress of the doped cell in VASP (112 atoms): 4,635 s on 32 vCPUs (AMD EPYC).", "r²SCAN stress of the undoped cell in VASP (112 atoms): 1,840 s on 32 vCPUs (Intel Xeon)."]}